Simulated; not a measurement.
{"material": "P6₃/mmc C(0001) on Fm-3m NdTe(100)", "family": "joints between two conductors", "design": {"substrate": "NdTe", "film": "C P6_3/mmc", "fit": 1}, "method": "One abrupt interface between two stoichiometric slabs in vacuum, at 0 K, with the film strained to the substrate. Indices are on the axes of each space group's standard setting. Each crystal was relaxed beforehand in r²SCAN+rVV10 in VASP. The learned potential PET-MAD ranked its faces and endings, and with D3 chose the arrangement, and but for magnetic metals and some other magnets set the film's thinning and inner displacements and each slab's far face, which DFT holds as they are. r²SCAN+rVV10 in our DFT code (PAW, 480 eV, dipole correction) relaxed up to 6 Å on each side of the interface, and the same atoms of each slab alone, for up to three pairs of endings. The values are those of the pair with the highest work of separation less the cost of its two cuts, which is the potential's less what the bare slabs gain in DFT.", "check_against_measurements": {"summary": "The works were compared with published values for 30 pairs. The 6 pairs of solid elements, whose values rest on estimated surface energies, were 0.27 J/m² off (root mean square), but the 24 of a metal on a carbide, nitride or boride, mostly measured as liquid drops and then raised by 28% (the median by which the solid metals' calculated surface energies exceed their liquids' measured surface tensions), were 1.3 J/m² too high on average, and their differences hardly beat predicting none (1.15 against 1.26 J/m²). The work functions of 41 faces, nearly all of elements, were 0.31 eV off, and 0.11 eV too low on average. Works between other compounds, and the distance, are unchecked. About a fifth of the library was added after this comparison: most of its magnets, ordered alloys and semimetals, every crystal of over 24 atoms, and those with Pr, Nd or a noble gas.", "properties": {"work of separation": {"bar": "missed, with an error in a change of 1.18 J/m², against a bar of 0.45 and 1.44 for predicting no change", "least_change_taken_as_resolved": "1.45 J/m²"}, "contact potential": {"bar": "missed, with an error in a change of 0.41 eV, against a bar of 0.30 and 0.82 for predicting no change", "least_change_taken_as_resolved": "0.45 eV"}}}, "warnings": ["The 4f electrons of Nd are held in the core, as for a trivalent atom, by pslibrary's PAW files with an added f projector that was set by agreement with VASP.", "Nothing tests how far the two crystals would react in time, or whether this interface could be grown. Other faces, endings or oxygen contents can give very different values."], "caution": "Some of these results are doubtful; see the notes after them.", "substrate": {"formula": "NdTe", "space_group": "Fm-3m", "lattice_lengths_A": [6.339, 6.339, 6.339], "face": "(100)", "cells_in_the_ending": 1, "outer_planes_before_relaxing": "NdTe, NdTe at 3.2 Å", "on_the_relaxed_bare_face": "each element's outermost atom lies at a depth of 0.0 Å for Te and 0.6 Å for Nd", "bare_work_function_eV": 3.09}, "film": {"formula": "C", "space_group": "P6_3/mmc", "lattice_lengths_A": [2.456, 2.456, 6.64], "face": "(0001)", "cells_in_the_ending": 1, "outer_planes_before_relaxing": "C₂, C₂ at 3.3 Å", "note": "The lattice lengths are the unstrained crystal's, and the bare levels the strained film's.", "bare_work_function_eV": 4.42}, "fit": "15 cells of C(0001) on 4 of NdTe(100), with [25-70] along [011], in 80.4 Å² and 152 atoms; the film is strained by +3.2% and −0.7% in the plane and +0.4% along its normal", "values": {"work_of_separation_J_per_m2": 0.58, "shortest_distance_across_A": 2.69, "contact_potential_eV": 1.34}, "standard_errors": {}, "definitions": {"work_of_separation_J_per_m2": "The energy to part the interface into two relaxed slabs, with the film still strained.", "shortest_distance_across_A": "The shortest distance between an atom of the substrate and one of the film.", "contact_potential_eV": "The film's work function less the substrate's, on the bare faces that join."}, "search": ["the learned potential PET-MAD, with D3's dispersion, relaxed 32 placings, and has a work of separation of 0.31 J/m² for this one", "NdTe ends, before relaxing and in one cell of its face, in NdTe, NdTe at 3.2 Å", "C ends, before relaxing and in one cell of its face, in C₂, C₂ at 3.3 Å", "the potential has no spin, and was given La in place of Nd"], "other_endings": [], "bonding": "shortest distance across 2.69 Å (C–Nd, the film's atom first); contacts within 1.17 times their covalent radii and 0.7 Å of both atoms' shortest: C–Nd 24.9 per nm² at 2.69–3.20 Å", "structure": {"cell_A": [[8.965, 0.0, 0.0], [0.0, 8.965, 0.0], [0.0, 0.0, 38.4]], "symbols": "Nd Te Nd Te Nd Te Nd Te Nd Te Nd Te Nd Te Nd Te Nd Te Nd Te Nd Te Nd Te Nd Te Nd Te Nd Te Nd Te C C C C C C C C C C C C C C C C C C C C C C C C C C C C C C C C C C C C C C C C C C C C C C C C C C C C C C C C C C C C C C C C C C C C C C C C C C C C C C C C C C C C C C C C C C C C C C C C C C C C C C C C C C C C C C C C C C C C C C C C", "substrate_atoms": 32, "positions_from_the_learned_potential_A": [[2.25, 2.24, 7.87], [0.0, 8.96, 7.42], [0.0, 8.96, 10.79], [2.24, 2.24, 10.97], [2.24, 2.23, 14.05], [8.95, 8.96, 14.28], [8.86, 0.04, 17.77], [2.29, 2.13, 17.23], [2.25, 6.72, 7.87], [0.0, 4.48, 7.42], [0.0, 4.48, 10.79], [2.24, 6.72, 10.97], [2.24, 6.72, 14.05], [0.01, 4.48, 14.28], [0.09, 4.42, 17.77], [2.22, 6.83, 17.24], [6.73, 2.24, 7.87], [4.49, 8.96, 7.42], [4.48, 8.96, 10.79], [6.72, 2.24, 10.97], [6.72, 2.25, 14.05], [4.49, 8.96, 14.27], [4.69, 8.88, 18.05], [6.66, 2.32, 17.24], [6.73, 6.72, 7.87], [4.49, 4.48, 7.42], [4.48, 4.48, 10.79], [6.72, 6.72, 10.97], [6.72, 6.72, 14.05], [4.47, 4.48, 14.28], [4.24, 4.52, 18.02], [6.72, 6.59, 17.24], [6.02, 7.76, 30.98], [5.62, 6.37, 30.98], [6.1, 7.73, 27.45], [4.71, 7.32, 27.45], [6.0, 7.8, 23.94], [5.6, 6.41, 23.94], [6.02, 7.77, 20.6], [4.64, 7.38, 20.59], [6.62, 5.37, 30.98], [6.21, 3.98, 30.98], [6.7, 5.34, 27.45], [5.31, 4.93, 27.45], [6.6, 5.41, 23.94], [6.2, 4.01, 23.94], [6.63, 5.4, 20.66], [5.25, 4.99, 20.65], [7.21, 2.98, 30.98], [6.81, 1.59, 30.98], [7.29, 2.95, 27.45], [5.9, 2.54, 27.45], [7.2, 3.01, 23.94], [6.8, 1.63, 23.94], [7.22, 3.0, 20.64], [5.84, 2.59, 20.65], [3.63, 8.36, 30.98], [3.23, 6.97, 30.98], [3.71, 8.32, 27.45], [2.32, 7.92, 27.45], [3.61, 8.4, 23.94], [3.21, 7.01, 23.94], [3.62, 8.38, 20.65], [2.24, 7.97, 20.66], [4.23, 5.97, 30.98], [3.82, 4.58, 30.98], [4.31, 5.93, 27.45], [2.92, 5.53, 27.45], [4.21, 6.01, 23.94], [3.81, 4.61, 23.94], [4.23, 5.98, 20.59], [2.85, 5.59, 20.6], [4.82, 3.58, 30.98], [4.42, 2.19, 30.98], [4.9, 3.54, 27.45], [3.51, 3.14, 27.45], [4.81, 3.61, 23.94], [4.41, 2.22, 23.94], [4.84, 3.59, 20.65], [3.45, 3.19, 20.61], [5.42, 1.19, 30.98], [5.02, 8.76, 30.98], [5.5, 1.15, 27.45], [4.11, 0.75, 27.45], [5.41, 1.23, 23.94], [5.0, 8.8, 23.94], [5.42, 1.21, 20.62], [4.03, 0.81, 20.66], [1.24, 8.96, 30.98], [0.84, 7.57, 30.98], [1.32, 8.92, 27.45], [8.89, 8.52, 27.45], [1.22, 0.03, 23.94], [0.82, 7.6, 23.94], [1.24, 0.01, 20.62], [8.82, 8.57, 20.62], [1.83, 6.57, 30.98], [1.43, 5.18, 30.98], [1.92, 6.53, 27.45], [0.53, 6.13, 27.45], [1.82, 6.6, 23.94], [1.42, 5.21, 23.93], [1.84, 6.59, 20.65], [0.46, 6.18, 20.6], [2.43, 4.18, 30.98], [2.03, 2.79, 30.98], [2.51, 4.14, 27.45], [1.12, 3.74, 27.45], [2.42, 4.21, 23.94], [2.02, 2.82, 23.93], [2.45, 4.2, 20.54], [1.05, 3.79, 20.56], [3.03, 1.79, 30.98], [2.63, 0.4, 30.98], [3.11, 1.75, 27.45], [1.72, 1.35, 27.45], [3.02, 1.82, 23.94], [2.61, 0.43, 23.93], [3.03, 1.8, 20.65], [1.65, 1.4, 20.63], [8.41, 7.17, 30.98], [8.01, 5.78, 30.98], [8.49, 7.13, 27.45], [7.1, 6.73, 27.45], [8.39, 7.2, 23.93], [7.99, 5.81, 23.94], [8.41, 7.18, 20.61], [7.02, 6.78, 20.65], [0.04, 4.78, 30.98], [8.6, 3.39, 30.98], [0.12, 4.74, 27.45], [7.7, 4.34, 27.45], [0.03, 4.81, 23.93], [8.59, 3.42, 23.94], [0.05, 4.79, 20.62], [7.63, 4.39, 20.63], [0.64, 2.39, 30.98], [0.24, 1.0, 30.98], [0.72, 2.35, 27.45], [8.29, 1.95, 27.45], [0.63, 2.42, 23.93], [0.22, 1.03, 23.93], [0.65, 2.4, 20.56], [8.22, 2.0, 20.57], [7.81, 0.59, 30.98], [7.41, 8.17, 30.98], [7.89, 0.55, 27.45], [6.5, 0.15, 27.45], [7.79, 0.63, 23.94], [7.39, 8.2, 23.93], [7.82, 0.61, 20.56], [6.42, 0.2, 20.56]], "relaxed_positions_A": [[2.25, 2.24, 7.87], [0.0, 8.96, 7.42], [0.0, 8.96, 10.79], [2.24, 2.24, 10.97], [2.27, 2.26, 13.95], [8.97, 9.01, 14.27], [8.94, 0.28, 17.8], [2.34, 2.21, 17.08], [2.25, 6.72, 7.87], [0.0, 4.48, 7.42], [0.0, 4.48, 10.79], [2.24, 6.72, 10.97], [2.25, 6.76, 13.97], [0.02, 4.51, 14.24], [0.1, 4.41, 17.62], [2.18, 6.87, 17.12], [6.73, 2.24, 7.87], [4.49, 8.96, 7.42], [4.48, 8.96, 10.79], [6.72, 2.24, 10.97], [6.72, 2.27, 13.96], [4.5, 8.98, 14.27], [4.7, 8.87, 17.89], [6.64, 2.36, 17.11], [6.73, 6.72, 7.87], [4.49, 4.48, 7.42], [4.48, 4.48, 10.79], [6.72, 6.72, 10.97], [6.74, 6.75, 13.97], [4.48, 4.52, 14.28], [4.24, 4.6, 17.87], [6.81, 6.7, 17.14], [5.86, 7.9, 30.54], [5.45, 6.51, 30.54], [5.94, 7.86, 27.01], [4.55, 7.46, 27.01], [6.04, 7.75, 23.69], [5.64, 6.36, 23.69], [5.97, 7.74, 20.37], [4.59, 7.34, 20.34], [6.45, 5.51, 30.54], [6.05, 4.12, 30.54], [6.54, 5.47, 27.01], [5.14, 5.07, 27.01], [6.64, 5.36, 23.69], [6.24, 3.97, 23.69], [6.58, 5.35, 20.42], [5.19, 4.94, 20.38], [7.05, 3.12, 30.54], [6.65, 1.73, 30.54], [7.13, 3.08, 27.01], [5.74, 2.68, 27.01], [7.24, 2.97, 23.69], [6.83, 1.58, 23.69], [7.16, 2.96, 20.39], [5.79, 2.55, 20.41], [3.47, 8.5, 30.54], [3.06, 7.1, 30.54], [3.55, 8.46, 27.01], [2.16, 8.05, 27.01], [3.65, 8.35, 23.69], [3.25, 6.96, 23.69], [3.57, 8.34, 20.38], [2.19, 7.92, 20.42], [4.06, 6.1, 30.54], [3.66, 4.71, 30.54], [4.14, 6.07, 27.01], [2.75, 5.66, 27.01], [4.25, 5.95, 23.69], [3.85, 4.57, 23.69], [4.18, 5.95, 20.34], [2.79, 5.54, 20.34], [4.66, 3.71, 30.54], [4.26, 2.32, 30.54], [4.74, 3.68, 27.01], [3.35, 3.27, 27.01], [4.85, 3.56, 23.69], [4.44, 2.18, 23.69], [4.78, 3.55, 20.39], [3.39, 3.14, 20.33], [5.26, 1.32, 30.54], [4.86, 8.9, 30.54], [5.34, 1.29, 27.01], [3.95, 0.88, 27.01], [5.45, 1.17, 23.69], [5.04, 8.75, 23.69], [5.37, 1.17, 20.37], [3.98, 0.77, 20.4], [1.08, 9.09, 30.54], [0.67, 7.7, 30.54], [1.16, 9.05, 27.01], [8.73, 8.65, 27.01], [1.26, -0.02, 23.69], [0.86, 7.55, 23.7], [1.19, -0.04, 20.38], [8.77, 8.51, 20.38], [1.67, 6.7, 30.54], [1.27, 5.31, 30.54], [1.75, 6.66, 27.01], [0.36, 6.26, 27.01], [1.86, 6.55, 23.7], [1.46, 5.16, 23.69], [1.79, 6.55, 20.41], [0.4, 6.14, 20.4], [2.27, 4.31, 30.54], [1.87, 2.92, 30.54], [2.35, 4.27, 27.01], [0.96, 3.87, 27.01], [2.46, 4.16, 23.68], [2.05, 2.77, 23.69], [2.39, 4.16, 20.28], [1.0, 3.74, 20.27], [2.87, 1.92, 30.54], [2.47, 0.53, 30.54], [2.95, 1.88, 27.01], [1.56, 1.48, 27.01], [3.06, 1.77, 23.69], [2.65, 0.38, 23.69], [2.97, 1.77, 20.37], [1.6, 1.35, 20.34], [8.25, 7.3, 30.54], [7.84, 5.91, 30.54], [8.33, 7.26, 27.01], [6.94, 6.86, 27.01], [8.43, 7.15, 23.7], [8.03, 5.76, 23.7], [8.36, 7.13, 20.43], [6.98, 6.73, 20.44], [-0.12, 4.91, 30.54], [8.44, 3.52, 30.54], [-0.04, 4.87, 27.01], [7.54, 4.47, 27.01], [0.07, 4.76, 23.69], [8.63, 3.37, 23.68], [-0.01, 4.76, 20.36], [7.57, 4.35, 20.38], [0.48, 2.52, 30.54], [0.08, 1.13, 30.54], [0.56, 2.48, 27.01], [8.13, 2.08, 27.01], [0.66, 2.37, 23.68], [0.26, 0.98, 23.69], [0.59, 2.36, 20.28], [8.16, 1.95, 20.32], [7.65, 0.73, 30.54], [7.25, 8.3, 30.54], [7.73, 0.69, 27.01], [6.34, 0.29, 27.01], [7.84, 0.58, 23.69], [7.43, 8.15, 23.69], [7.76, 0.57, 20.32], [6.37, 0.16, 20.33]], "largest_force_eV_per_A": 0.133}, "notes_on_the_results": {"warnings": ["C has few states at its Fermi level, which its faces, strain or doping can therefore move, and it's calculated without spin–orbit coupling.", "In the joined cell, through much of the slab of NdTe, some distances between neighbours have changed by about 0.3 Å beyond any strain, so it may no longer have the structure that is named."]}, "run_times": ["structure search with the learned potential PET-MAD and D3 (152 atoms): 1,036 s on 16 vCPUs (AMD EPYC).", "r²SCAN+rVV10 relaxation of a slab in our DFT code, 3 runs (32 to 152 atoms): 30 to 682 s each on 16 vCPUs (AMD EPYC).", "r²SCAN+rVV10 single point of a slab in our DFT code (152 atoms): 543 s on 60 vCPUs (Intel Xeon).", "r²SCAN+rVV10 single point of a slab in our DFT code, 2 runs (32 to 120 atoms): 62 to 187 s each on 16 vCPUs (AMD EPYC)."]}